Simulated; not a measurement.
{"material": "amorphous Zn₇₇In₁₃W₁₀ oxide", "family": "amorphous oxide semiconductors", "design": {"base": "Zn", "second": "In", "second_percent": 13, "third": "W", "third_percent": 10, "fourth": null, "fourth_percent": 0}, "nominal_atomic_percent": {"In": 5.74, "O": 55.85, "W": 4.42, "Zn": 34.0}, "method": "One cell of this glass, which learned potentials quenched from the melt and DFT then relaxed. One cell's values scatter about the glass's. Springs kept the hot anions from pairing. So fast a quench leaves more disorder than a real glass has, and the composition may really crystallise or unmix. VASP then calculated the cells in r²SCAN+rVV10 at one k-point, without spin. A cell counts as relaxed if no force is over 0.15 eV/Å. A learned potential proposes how the ions follow a strain or a field, and directions in which it slides are pinned. That can leave one cell's modulus a fifth too high. The moduli are Voigt's averages, an upper bound. Neighbours are counted within 1.32 times the cation's usual distance to its three nearest anions, and their means are over the cations. The mean bond length averages each kind of bond's median. The formation energy is from the elements' crystals and molecules, whose runs had their own cutoff and k-meshes, with no correction. The electrons' responses are plain r²SCAN's. ε∞ is from our DFT code, by perturbation theory on a 3×3×3 mesh, with the cells as VASP had relaxed them. The ions' part of κ is VASP's, with Born charges from a finite field at one k-point. The spectrum is VASP's, of independent electrons on a 3×3×3 mesh, with the empty bands raised by HSE06's shift. Tauc's line is fitted where α is 30,000 to 200,000 per cm, and no gap is given where it ends well below the cells' lowest transitions. The index is at 633 nm, from our DFT code's ε∞, with that spectrum's dispersion.", "check_against_measurements": {"summary": "Against measurements on dense films and bulk glasses of oxides and oxynitrides, this method's mean error, and its root-mean-square error in a change, were: density 1% low and 5% (45 cases); Young's modulus 18% low and 21% (29 cases); index 1% high and 3% (34 cases); dielectric constant κ 3% low and 37% (76 cases); Tauc gap 13% low and 23% (31 cases, and 1 with no value). Over amorphous materials of all sorts, they were 1% high and 2% for 50 bond lengths, and 1% high and 13% for 53 coordination numbers. No formation energy or thermal conductivity was compared. Those cases had ε∞ from VASP's finite field at one k-point, so the index and κ with our DFT code's ε∞ haven't been compared with measurements.", "properties": {"density": {"bar": "met", "least_change_taken_as_resolved": "12%"}, "Young's modulus": {"bar": "missed, with an error in a change of 21% (23% among films), against a bar of 11% and 64% for predicting no change", "least_change_taken_as_resolved": "26%"}, "refractive index": {"bar": "missed, with an error in a change of 4.1% among films, against a bar of 3.5% and 19% for predicting no change", "least_change_taken_as_resolved": "7%"}, "dielectric constant κ": {"bar": "missed, with an error in a change of 37% (45% among films), against a bar of 15% and 90% for predicting no change", "least_change_taken_as_resolved": "57%"}, "mean bond length": {"bar": "missed, with an error in a change of 2.7% among films, against a bar of 2% and 22% for predicting no change", "least_change_taken_as_resolved": "4%"}, "mean coordination number": {"bar": "missed, with an error in a change of 13% (15% among films), against a bar of 10% and 69% for predicting no change", "least_change_taken_as_resolved": "17%"}}}, "atoms_in_the_cell": {"In": 6, "O": 55, "W": 4, "Zn": 34}, "density_g_per_cm3": 6.249, "youngs_modulus_gpa": 88.097, "mean_coordination": 4.5, "mean_bond_length_angstrom": 1.995, "formation_energy_ev_per_atom": -1.718, "static_dielectric_constant": 13.948, "refractive_index": 2.138, "bulk_modulus_gpa": 87.269, "shear_modulus_gpa": 33.076, "electronic_dielectric_constant": 4.324, "hse06_gap_between_levels_at_gamma_ev": 2.813, "failures": [], "structure_from_the_learned_potential": {"cubic_cell_side_angstrom": 10.724, "positions_angstrom": {"In": [[4.228, 4.283, 9.08], [9.316, 1.227, 8.78], [1.227, 7.315, 2.175], [7.052, 6.423, 9.872], [6.468, 3.111, 0.231], [3.39, 1.203, 8.654]], "O": [[5.0, 2.2, 1.497], [8.314, 5.689, 2.047], [10.568, 2.59, 9.747], [6.894, 6.709, 7.848], [9.104, 8.978, 2.258], [1.158, 10.121, 4.264], [4.001, 2.867, 5.03], [0.387, 4.239, 1.885], [10.173, 1.242, 2.093], [9.676, 10.513, 10.534], [2.688, 6.59, 0.842], [4.568, 6.359, 5.441], [5.624, 4.996, 10.679], [7.847, 3.043, 1.975], [3.7, 4.953, 2.636], [2.662, 8.638, 9.5], [0.002, 6.963, 3.92], [2.687, 3.088, 7.83], [10.33, 8.296, 9.194], [2.598, 0.145, 7.035], [7.751, 10.589, 7.879], [9.129, 8.398, 6.238], [6.801, 1.935, 4.674], [5.301, 1.153, 6.976], [4.858, 10.664, 9.779], [5.151, 2.49, 9.295], [0.683, 2.222, 5.076], [6.072, 3.917, 6.794], [3.587, 10.005, 1.78], [7.857, 6.325, 4.491], [6.896, 9.849, 5.455], [2.447, 2.057, 2.685], [1.066, 5.617, 8.719], [5.643, 7.544, 2.643], [6.79, 10.555, 1.922], [7.662, 1.56, 10.223], [3.758, 6.096, 8.327], [1.438, 7.716, 6.721], [10.173, 0.121, 7.128], [4.489, 10.402, 4.269], [2.16, 0.892, 10.409], [4.551, 8.779, 7.443], [9.262, 3.908, 4.35], [1.768, 4.99, 5.436], [8.512, 4.881, 9.935], [9.116, 0.35, 4.809], [9.674, 5.616, 6.834], [2.718, 3.788, 10.52], [8.803, 2.66, 7.308], [10.455, 6.891, 0.736], [0.745, 9.175, 1.2], [8.128, 8.084, 0.059], [5.569, 7.712, 10.712], [6.209, 4.376, 3.729], [2.653, 7.658, 3.667]], "W": [[8.554, 10.073, 6.277], [7.913, 4.368, 3.19], [5.593, 2.544, 5.851], [9.882, 8.641, 0.153]], "Zn": [[8.399, 0.802, 1.231], [1.23, 8.264, 4.914], [4.687, 8.749, 9.406], [6.412, 0.124, 3.793], [2.294, 5.912, 7.05], [4.193, 8.725, 3.171], [5.94, 6.454, 4.209], [4.207, 3.157, 3.035], [0.379, 1.316, 0.395], [2.52, 9.029, 7.608], [5.087, 0.264, 1.0], [2.267, 6.762, 9.716], [5.132, 6.939, 7.137], [9.824, 4.981, 0.645], [3.105, 2.166, 0.82], [3.15, 5.819, 4.283], [4.636, 6.359, 1.263], [1.016, 0.442, 5.956], [8.052, 6.61, 6.381], [2.151, 3.135, 5.949], [8.911, 7.419, 3.309], [10.635, 7.008, 7.8], [0.562, 2.642, 3.052], [6.336, 0.827, 8.889], [2.753, 0.259, 3.371], [2.172, 4.726, 1.415], [9.045, 4.312, 8.18], [1.246, 3.72, 9.158], [10.589, 5.38, 5.089], [10.259, 10.31, 3.152], [4.843, 10.031, 6.104], [2.397, 9.742, 0.294], [6.788, 8.614, 1.441], [9.508, 2.287, 5.59]]}}, "structure_relaxed_by_dft": {"cubic_cell_side_angstrom": 10.636, "positions_angstrom": {"In": [[4.166, 4.351, 9.039], [9.269, 1.053, 8.689], [1.215, 7.249, 2.197], [6.937, 6.406, 9.798], [6.528, 3.181, 0.105], [3.381, 1.294, 8.591]], "O": [[5.015, 2.264, 1.401], [8.182, 5.607, 2.021], [10.372, 2.65, 9.555], [6.794, 6.731, 7.798], [8.97, 8.844, 2.233], [1.2, 10.045, 4.201], [4.082, 2.862, 5.001], [0.357, 4.176, 1.831], [10.093, 1.263, 2.102], [9.65, 10.448, 10.473], [2.639, 6.572, 0.839], [4.554, 6.182, 5.463], [5.528, 5.022, 10.631], [7.795, 2.978, 1.923], [3.695, 4.951, 2.611], [2.569, 8.66, 9.455], [10.634, 6.869, 3.919], [2.671, 3.131, 7.755], [10.274, 8.221, 9.124], [2.638, 0.232, 6.927], [7.676, 10.311, 7.812], [9.095, 8.089, 6.276], [6.974, 1.866, 4.603], [5.405, 1.243, 6.853], [4.803, 0.035, 9.657], [5.171, 2.591, 9.127], [0.666, 2.213, 5.066], [6.299, 3.985, 6.641], [3.581, 9.99, 1.752], [7.782, 6.11, 4.456], [6.934, 9.528, 5.31], [2.457, 2.127, 2.677], [0.988, 5.62, 8.652], [5.63, 7.503, 2.66], [6.756, 10.495, 1.913], [7.614, 1.512, 10.091], [3.683, 6.155, 8.293], [1.392, 7.669, 6.687], [10.151, 10.558, 7.117], [4.478, 10.392, 4.227], [2.087, 0.979, 10.3], [4.445, 8.808, 7.38], [9.222, 3.805, 4.279], [1.757, 4.935, 5.396], [8.28, 4.716, 9.901], [9.138, 0.171, 4.813], [9.558, 5.373, 6.839], [2.665, 3.786, 10.421], [8.637, 2.439, 7.229], [10.372, 6.814, 0.735], [0.713, 9.116, 1.292], [8.056, 8.019, 0.002], [5.493, 7.738, 0.019], [6.125, 4.194, 3.78], [2.667, 7.61, 3.664]], "W": [[8.492, 9.771, 6.245], [7.835, 4.274, 3.182], [5.751, 2.621, 5.715], [9.802, 8.57, 0.161]], "Zn": [[8.313, 0.885, 1.25], [1.222, 8.21, 4.888], [4.59, 8.743, 9.345], [6.425, 0.06, 3.802], [2.244, 5.872, 7.011], [4.177, 8.704, 3.14], [5.869, 6.386, 4.184], [4.285, 3.169, 2.993], [0.338, 1.488, 0.397], [2.387, 9.031, 7.585], [5.096, 0.327, 0.967], [2.142, 6.792, 9.648], [5.042, 7.011, 7.071], [9.693, 4.932, 0.618], [3.115, 2.189, 0.818], [3.125, 5.769, 4.268], [4.575, 6.359, 1.274], [0.96, 0.424, 5.891], [7.882, 6.239, 6.371], [2.213, 3.081, 5.859], [8.818, 7.297, 3.312], [10.419, 6.954, 7.663], [0.551, 2.652, 3.086], [6.312, 0.85, 8.716], [2.751, 0.332, 3.335], [2.151, 4.696, 1.421], [9.003, 4.043, 8.205], [1.212, 3.734, 9.048], [10.488, 5.263, 5.089], [10.203, 10.183, 3.074], [4.536, 10.15, 6.092], [2.306, 9.761, 0.337], [6.784, 8.566, 1.452], [9.343, 2.13, 5.493]]}}, "run_times": ["r²SCAN response to a field in our DFT code, 4 runs (99 to 103 atoms): 30 to 35 s each on one H100."]}